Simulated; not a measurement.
{"formula": "C15H18O3", "space_group": "C2", "property": "relaxed structure and formation energy", "method": {"name": "r²SCAN+rVV10", "program": "dft", "known_error": "On molecular and organic crystals with hydrogen in our tests, none with a Hubbard U, it put 14 formation energies 0.1 eV per atom below their measured enthalpies, and made volumes 5% too small, on average. Its competing phases and elements may have used any of our builds. Put on one zero, their energies agreed within 0.13 meV per atom in nine of ten, but about one magnetic run in fifty ended in another state."}, "notes": ["The hull is built from a list of measured and predicted phases of these elements, in the same method. Most of those were relaxed by a learned potential and then loosely by DFT, which in a few left the potential's cell as it was.", "The formation energy leaves out zero-point energy, which matters with so much hydrogen.", "The cohesive energy is relative to free atoms, and not to free molecules.", "An organic compound can lie far above the hull and still keep, since its bonds change only over high barriers.", "The groups are judged by their atoms' distances, and leave out bonds to metals.", "A label such as C1 counts that element's sites, in the structure's order.", "The formation energy is relative to graphite, H₂ molecules and O₂ molecules.", "Our list of phases has no other structure of this formula, so none was compared.", "In a crystal of molecules, the gap in r²SCAN+rVV10 was typically 35 to 45% narrower than by G₀W₀ in our tests."], "structure": {"cell": {"a": 15.551, "b": 7.185, "c": 10.956, "beta": 103.61}, "sites": [["C", "4c", 0.0286, 0, 0.1848], ["C", "4c", 0.0396, 0.7676, 0.3582], ["C", "4c", 0.0563, 0.8027, 0.2265], ["C", "4c", 0.1209, 0.3537, 0.005], ["C", "4c", 0.1272, 0.8023, 0.445], ["C", "4c", 0.1329, 0.3916, 0.7271], ["C", "4c", 0.1425, 0.3663, 0.5956], ["C", "4c", 0.1573, 0.7692, 0.2473], ["C", "4c", 0.1926, 0.3254, 0.961], ["C", "4c", 0.1942, 0.808, 0.3862], ["C", "4c", 0.1981, 0.3306, 0.406], ["C", "4c", 0.2023, 0.2997, 0.8293], ["C", "4c", 0.2036, 0.8699, 0.1609], ["C", "4c", 0.2133, 0.3341, 0.547], ["C", "4c", 0.2172, 0.8248, 0.9568], ["H", "4c", 0.0137, 0.8551, 0.6237], ["H", "4c", 0.0187, 0.6227, 0.3645], ["H", "4c", 0.0428, 0.0139, 0.8255], ["H", "4c", 0.0396, 0.7249, 0.9167], ["H", "4c", 0.0441, 0.0334, 0.0953], ["H", "4c", 0.0621, 0.0997, 0.2553], ["H", "4c", 0.0556, 0.365, 0.9432], ["H", "4c", 0.0677, 0.3385, 0.7323], ["H", "4c", 0.0806, 0.387, 0.5261], ["H", "4c", 0.1268, 0.372, 0.1048], ["H", "4c", 0.1356, 0.8153, 0.5455], ["H", "4c", 0.1309, 0.5409, 0.7479], ["H", "4c", 0.129, 0.3598, 0.3615], ["H", "4c", 0.1649, 0.62, 0.2308], ["H", "4c", 0.2024, 0.1493, 0.8103], ["H", "4c", 0.2034, 0.0213, 0.1737], ["H", "4c", 0.2162, 0.1955, 0.3734], ["H", "4c", 0.2389, 0.4345, 0.3737], ["O", "4c", 0.0128, 0.67, 0.1365], ["O", "4c", 0.1578, 0.8352, 0.0292], ["O", "4c", 0.1939, 0.8175, 0.8434]], "relaxed_in": "r²SCAN+rVV10", "before_relaxation": {"source": "a measured one from the Crystallography Open Database", "space_group": "C2", "cell": {"a": 15.673, "b": 7.421, "c": 11.054, "beta": 103.17}, "sites": [["C", "4c", 0.0317, 0, 0.1883], ["C", "4c", 0.0405, 0.7685, 0.3545], ["C", "4c", 0.0577, 0.8098, 0.2266], ["C", "4c", 0.1224, 0.3619, 0.0014], ["C", "4c", 0.1266, 0.8057, 0.4409], ["C", "4c", 0.1357, 0.3967, 0.7271], ["C", "4c", 0.1459, 0.3706, 0.5973], ["C", "4c", 0.1572, 0.7743, 0.2464], ["C", "4c", 0.1928, 0.3325, 0.9575], ["C", "4c", 0.1928, 0.8117, 0.3838], ["C", "4c", 0.2013, 0.3321, 0.4104], ["C", "4c", 0.203, 0.3056, 0.8279], ["C", "4c", 0.2041, 0.8731, 0.1626], ["C", "4c", 0.2155, 0.3375, 0.5497], ["C", "4c", 0.2179, 0.832, 0.9614], ["H", "4c", 0.0049, 0.846, 0.6278], ["H", "4c", 0.0234, 0.6437, 0.3601], ["H", "4c", 0.0302, 0.0144, 0.8194], ["H", "4c", 0.0346, 0.7297, 0.9005], ["H", "4c", 0.0458, 0.0251, 0.1099], ["H", "4c", 0.0629, 0.0819, 0.2499], ["H", "4c", 0.0672, 0.3613, 0.9479], ["H", "4c", 0.0782, 0.3531, 0.7319], ["H", "4c", 0.0935, 0.3789, 0.5378], ["H", "4c", 0.128, 0.3833, 0.0857], ["H", "4c", 0.1334, 0.823, 0.5259], ["H", "4c", 0.1372, 0.525, 0.7443], ["H", "4c", 0.1403, 0.3495, 0.3734], ["H", "4c", 0.1647, 0.6452, 0.2334], ["H", "4c", 0.2016, 0.176, 0.8106], ["H", "4c", 0.205, 0.0024, 0.1808], ["H", "4c", 0.2198, 0.2174, 0.3855], ["H", "4c", 0.2348, 0.4261, 0.3835], ["O", "4c", 0.0116, 0.6845, 0.137], ["O", "4c", 0.1593, 0.8416, 0.0333], ["O", "4c", 0.1949, 0.8251, 0.8503]]}}, "values": {"formation_energy_eV_per_atom": -0.192, "energy_above_hull_meV_per_atom": 182, "cohesive_energy_eV_per_atom": 4.81, "band_gap_eV": 2.22, "gap_is_direct": false, "least_direct_gap_eV": 2.25, "density_g_per_cm3": 1.37, "volume_Å3_per_atom": 8.26, "magnetic_order": "none", "covalent_groups_of_non_metals_per_formula_unit": {"C15H18O3": 1}, "dimensions_of_bonding": 0, "is_polar": true, "nearest_neighbours_Å": {"H–O": 0.97, "C–H": 1.08, "C–O": 1.21, "C–C": 1.33}, "neighbours": {"C1 and C11": "3 H at 1.09 Å and 1 C at 1.51 to 1.52 Å", "C2 and C6": "2 H at 1.09 to 1.10 Å (105 to 107° apart) and 2 C at 1.49 to 1.55 Å (C–C–C 104 to 116°)", "C3": "1 O at 1.42 Å and 3 C (1 at 1.52 and 2 at 1.55 Å)", "C4": "2 H at 1.08 Å (118° apart) and 1 C at 1.33 Å", "C5 and C7": "1 H at 1.08 to 1.09 Å and 2 C at 1.35 to 1.49 Å (C–C–C 113 to 133°)", "C8 and C12": "1 H at 1.10 Å and 3 C at 1.50 to 1.55 Å", "C9, C10 and C14": "3 C at 1.33 to 1.52 Å", "C13": "1 H at 1.10 Å, 1 O at 1.47 Å and 2 C at 1.50 and 1.53 Å", "C15": "2 O at 1.21 and 1.35 Å and 1 C at 1.48 Å", "H1, H2, H3, H5, H6, H7, H8, H9, H10, H11, H12, H13, H14, H15, H16, H17 and H18": "1 C at 1.08 to 1.10 Å", "H4": "1 O at 0.97 Å, facing 1 O at 2.11 Å (O–H···O 177°)", "O1": "1 H at 0.97 Å and 1 C at 1.42 Å", "O2": "2 C at 1.35 and 1.47 Å (110° apart)", "O3": "1 C at 1.21 Å"}, "lowest_mixture_of_other_formulas": [{"formula": "CH4", "space_group": "I-43m", "share_of_atoms": 0.417, "formation_energy_eV_per_atom": -0.258, "structure_is_from": "the Materials Project"}, {"formula": "C", "share_of_atoms": 0.333}, {"formula": "H2O", "space_group": "R-3", "share_of_atoms": 0.25, "formation_energy_eV_per_atom": -1.067, "structure_is_from": "the Materials Project"}], "energy_above_that_mixture_meV_per_atom": 182}, "measured": ["Measured at 180 K: a = 15.673 Å, b = 7.421 Å, c = 11.054 Å and β = 103.17° (Moumou et al., Acta Crystallographica E, 2012; COD 2233515). The relaxed volume is 5.0% smaller. In the measured cell, the relaxed fractional coordinates put every atom but H within 0.08 Å of its measured place, and every H within 0.24 Å. A measured place of H is often rough, above all where it was found with X-rays, which hardly see H and put it too near the atom that it is bonded to."], "notes_on_the_results": {"notes": ["DFT reaches this structure both by itself and after a learned potential has taken the relaxation's first steps. No distortion of lower symmetry was looked for, except any that an order of spins or orbitals brings, so the crystal may be unstable against one.", "The strongest bonds, judged by their lengths, form separate C₁₅H₁₈O₃ groups, and the shortest contact between those is H–O at 2.11 Å. Between atoms other than H it is O–O at 2.92 Å.", "No moments survive from a start with parallel spins.", "The band gap is indirect, from the zone-boundary point k = (0, 0, 0.5) to the zone-boundary point k = (1, 0, −0.5). The least direct gap lies at the zone-boundary point k = (1, 0, −0.5). Here k is in the reciprocal axes of the conventional cell."]}, "run_times": {"relaxation_and_ground_state": ["The learned potential PET-MAD, first guess at the structure, which DFT may not use (72 atoms): 67 s on 4 vCPUs (AMD EPYC).", "r²SCAN+rVV10 single point, 2 runs (72 atoms, 18 k-points, spin-polarised): 22 to 26 s each on 16 vCPUs (Intel Xeon).", "r²SCAN+rVV10 relaxation, 4 runs (72 atoms): from 30 s (15 k-points, 6 steps) to 78 s (18 k-points, 13 steps) on 16 vCPUs (Intel Xeon), summing to 3.0 min.", "r²SCAN+rVV10 single point with band energies, 2 runs (72 atoms, 24 k-points): 32 s (bands at 21 k-points) and 59 s (bands at 62 k-points) on 16 vCPUs (Intel Xeon).", "Together these used 90 vCPU-minutes."]}}